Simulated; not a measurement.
{"formula": "V2MoZn", "space_group": "Cmmm", "property": "altermagnetism and spin splitting", "method": {"name": "r²SCAN", "program": "dft", "known_error": "Its classing of a given order agreed with a second analysis for all 137 antiferromagnets in our tests, so it is as sure as the calculated order and structure."}, "notes": ["In the calculated order, spins are opposed in all of the V–V pairs at 2.60 Å and in none at 3.15 Å. The real crystal's pattern can be another.", "The remaining notes are on the crystal's structure and ground state.", "r²SCAN can give a metal moments that are too large, or that the real one lacks, and can choose the wrong order."], "structure": {"cell": {"a": 3.154, "b": 4.145, "c": 8.746}, "sites": [["V", "4k", 0, 0, 0.2526], ["Mo", "2b", 0.5, 0, 0], ["Zn", "2c", 0.5, 0, 0.5]], "relaxed_in": "r²SCAN", "starting_structure": "a calculated one from the Alexandria database"}, "values": {"is_altermagnet": false, "largest_spin_moment_within_a_sphere_μB": 1.24}, "ground_state": {"method": "r²SCAN", "program": "dft", "energy_above_hull_meV_per_atom": 76, "magnetic_order": "antiferromagnetic"}, "notes_on_the_results": {"notes": ["It isn't an altermagnet, since a translation takes one spin's atoms to the other's, which makes the two spins' bands the same at every k-point. None of the orders that were searched is one."]}}